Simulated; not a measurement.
{"what": "the Si 2p and O 1s XPS lines at a defect", "defect": "a vacancy of O", "place": "4.7 Å into the amorphous Si₄O₅N₂ from interface 1, Si(001) under Si₄O₅N₂", "stack": "Si₄O₅N₂ on Si(001)", "series": ["XPS lines: the O vacancy in a stack of Si₄O₅N₂ on Si(001), by its depth at interface 1, Si(001) under Si₄O₅N₂"], "model": "The clean cell has 236 atoms and is 11.5 × 11.5 Å in the plane. It repeats 18 Å of Si and 11 Å of amorphous Si₄O₅N₂, with no vacuum. In the plane the Si has r²SCAN's lattice constant (a = 5.444 Å). The film is one small, fully bonded network of about 2.4 g/cm³, which stands in for the glass. The channel's atoms with one, two and three bonds to O or N number 4, 4 and 1 at interface 1, and 4, 5 and 3 at interface 2. The cell is one of 48 networks that were annealed by switching bonds under a model of springs, with six H atoms on chosen sorts of site. The learned potential PET-MAD relaxed the lowest, and r²SCAN chose among eight for a low energy, a clean gap, a small field in the channel and a usual density. The cell was aged until 47 anneals and pushes with PET-MAD proposed nothing that r²SCAN put 0.01 eV lower. r²SCAN then relaxed its atoms and its period. A real interface has many local structures, and this is only one.", "method": "XPS binding energies by ΔSCF in VASP 6.6.1, with plane waves to 420 eV and PAW potentials, in the screened hybrid HSE06, the meta-GGA r²SCAN and the GGA PBEsol, each self-consistent. A binding energy is the total energy with one core electron taken from one atom, less the ground state's, with the atoms held. The valence electrons relax about the hole. The hole is spherical and has no spin, and the other core electrons are frozen, so there are no multiplets, spin–orbit splittings, satellites or widths. The structures were relaxed beforehand in our DFT code's HSE06. The runs have the one k-point (¼, ¼, ¼). The electron leaves the cell, and the hole's periodic images are removed by this study's own solution of Komsa and Pasquarello's model, with the layers' calculated optical permittivities. That leaves a lone hole at its nearest interface, with the thick layer on each side going on for ever, and with any layer of under 8.5 Å between them as it is. No layer has free carriers. The defect has the lowest form that a search found near its site, from starts that were built by rule or proposed by learned potentials. It's named as it was built, and its bonds show what it became. Only a few of the added and near atoms have a hole. Most near ones were picked for a bond to an added atom or for the largest change of their potential in our DFT code, so they aren't typical. Each charge has the spin that a search for lower electronic states found in our DFT code, and keeps it with the hole. Of the charges that stayed at the defect, those given are up to three that HSE06 has lowest as the Fermi level crosses the gap of Si, with the one at its top, and the neutral one of a bare O vacancy. None under −4 was tried, and those over +4 only for some impurities and added protons. The defect's own images are removed by that model too, with static permittivities, and its cell is lined up with the clean stack at the far atoms. The PAW files are H, N, O and Si_GW. VASP's warning from BRMIX comes once, as a charged cell's run starts from neutral atoms' densities, and is harmless there. Where mixing didn't settle, a run went on by direct minimisation, and any error from FEXCP is that first try's.", "known_errors": "Against measurements, this study's HSE06 values (r²SCAN's at metals) were off on average by 0.32 eV (28.4%) in 55 shifts of atoms at interfaces or defects (with the right sign in 50 of the 51 of 0.3 eV or more), 0.33 eV (12.1%) in 16 shifts between layers (with the right sign in 16 of the 16 of 0.3 eV or more) and 0.42 eV (42% of a typical shift of 1 eV) in 38 lines counted from another element's or from a metal's Fermi level. Our marks are 25% with nine right signs in ten for each of the first two groups, and 0.5 eV for the third. By those, the first misses. Without GeO₂'s values, whose miss led us to change Ge's PAW file, the first group was 0.29 eV (26.6%) off, and the first misses. 49 more measured values have no calculated one. A measured peak's assignment to a bonding is itself often inferred, and some were measured on another shell, as Ga's and Ge's 3d. Of the shifts in the first two groups, Si's 36 were 0.20 eV (10.8%) off; O's 12 were 0.50 eV (32.1%) off. As a test of the frozen core, HSE06's shifts between gas molecules were set against all-electron ΔSCF in PySCF: Si 2p was, on average over 5 shifts, 0.26 eV (12%) too large; O 1s was, on average over 15 shifts, 0.02 eV (1%) off. In r²SCAN, a cell of twice the area moved six shifts in three clean stacks by up to 0.04 eV (4% of a shift of 1 eV), and a 4 × 4 mesh of k-points by up to 0.01. A shift between two layers includes this model's interface dipole. Its error can only be judged from the band offsets, which have the functional's own error too. Over this study's defects the size checks average 0.02, 0.03 and 0.07 eV at charges 0, ±1 and ±2 (about 9, 3 and 6% of the initial-state changes), though far-reaching forms have none. At ±3 and ±4, where few have one, the correction for the defect's images averages 0.4 eV (25%). No higher charge has one, so those are the least sure. ", "notes": ["With the defect in charge +1, a neighbouring H has moved into the vacant site; H148 has moved onto the site of O212; the stack's own bond Si147–H148 has broken.", "An unpaired electron splits the lines of the atoms that it lies on, and the values are of the mean.", "A hole and its periodic images can pull an empty level under the filled ones, and the lowest state then has electrons in that level, which sudden photoemission need not put there. Where that happened or was likely, or the run didn't settle, the value is instead that of the state which direct minimisation reaches from the ground state's orbitals, with no empty bands, of which VASP warns. That is so in r²SCAN for Si171 in charge 0.", "No value is given where the hole pulls an empty level under the filled ones, and draws electrons into it, which sudden photoemission need not do. That is so in PBEsol for Si171 in charge 0, and in r²SCAN and PBEsol for Si155 in charge 0."], "conventions": "A shift is positive where the binding energy is higher, and counts from a layer's mean line in the clean stack: Si 2p from that of the Si and O 1s from that of the amorphous Si₄O₅N₂. A mean line is that of the layer's regular inner atoms, with their mean initial state and the mean screening of up to three of them. A shift's initial-state part is that of the core's Kohn–Sham level in the ground state, and its final-state part is the rest, which comes from how the hole is screened. Each binding energy is calculated as a difference from the same line in a gas, and put on an absolute scale by the measured Si 2p at 107.3 eV in SiH₄ (as given in Ozaki, arXiv:1607.05544, 2016) and O 1s at 539.9 eV in H₂O (as given in Huang, J. Chem. Theory Comput., 20, 7990, 2024). A shift uses no measured value. The valence edge of Si is its bulk's, at the layer's middle in the clean stack, in each functional's own bands, and a crystal's includes spin–orbit coupling. Its distance from this cell's last filled level is our DFT code's, with r²SCAN's for PBEsol. A measurement from the Fermi level is higher by that level's height over the edge. An IAO charge is an atom's charge in our DFT code's intrinsic atomic orbitals, in HSE06, without the hole. Atoms keep their numbers in the clean stack. A depth counts from the plane that divides two layers, which an interface's own atoms can lie on either side of. Both interfaces are Si(001) under Si₄O₅N₂. Added atoms follow the last. A change is an atom's binding energy with the defect, less its own in the clean stack. Places in Å count from the defect's centre, with z across the layers. In the model of the images the defect is three Gaussian charges of either sign, at that centre and 4 Å above and below it, which add up to its own and are fitted to the far atoms' levels. A size check is what a cell of twice the area, relaxed again, would add to a line's initial-state part, going by the potential at that atom in our DFT code's HSE06. The values don't include it.", "mean_lines_of_the_clean_stack": [{"line": "Si 2p", "layer": "Si", "inner_atoms": 81, "of_which_a_hole_counts_in_the_mean": 1, "shift_eV": "the zero", "Si 2p binding energy from the valence edge of Si, eV": {"HSE06": 99.16, "r²SCAN": 99.3, "PBEsol": 99.62}, "standard_deviation_of_their_initial_state_shifts_in_PBEsol_eV": 0.12, "slope_of_the_layer's_initial_state_shifts_along_z_in_PBEsol_eV_per_nm": 0.03, "part of the line that is screening by the other layers, in the continuum model, eV": 0.02}, {"line": "Si 2p", "layer": "amorphous Si₄O₅N₂", "inner_atoms": 14, "of_which_a_hole_counts_in_the_mean": 3, "shift_eV": {"HSE06": 3.64, "r²SCAN": 3.76, "PBEsol": 3.39}, "Si 2p binding energy from the valence edge of Si, eV": {"HSE06": 102.8, "r²SCAN": 103.06, "PBEsol": 103.01}, "standard_deviation_of_their_initial_state_shifts_in_PBEsol_eV": 0.24, "slope_of_the_layer's_initial_state_shifts_along_z_in_PBEsol_eV_per_nm": -0.26, "part of the line that is screening by the other layers, in the continuum model, eV": -0.2}, {"line": "O 1s", "layer": "amorphous Si₄O₅N₂", "inner_atoms": 17, "of_which_a_hole_counts_in_the_mean": 3, "shift_eV": "the zero", "O 1s binding energy from the valence edge of Si, eV": {"HSE06": 532.01, "r²SCAN": 532.35, "PBEsol": 532.5}, "standard_deviation_of_their_initial_state_shifts_in_PBEsol_eV": 0.14, "slope_of_the_layer's_initial_state_shifts_along_z_in_PBEsol_eV_per_nm": -0.26, "part of the line that is screening by the other layers, in the continuum model, eV": -0.19}], "the_same_atoms_in_the_clean_stack": [{"atom": "Si171", "place": "3.2 Å into the amorphous Si₄O₅N₂ from interface 1", "bonds_angstrom": {"O185": 1.61, "O212": 1.632, "O203": 1.64, "N129": 1.722}, "iao_charge": 1.75, "Si 2p shift, eV": {"HSE06": 3.64, "r²SCAN": 3.75, "PBEsol": 3.36}, "parts_of_PBEsol's_shift_eV": {"initial_state": 1.53, "final_state": 1.83}}, {"atom": "Si155", "place": "4.7 Å into the amorphous Si₄O₅N₂ from interface 2", "bonds_angstrom": {"O200": 1.61, "O209": 1.632, "O212": 1.647, "N138": 1.71}, "iao_charge": 1.78, "Si 2p shift, eV": {"HSE06": 4.04, "r²SCAN": 4.16, "PBEsol": 3.77}, "parts_of_PBEsol's_shift_eV": {"initial_state": 1.72, "final_state": 2.05}}, {"atom": "O187", "place": "0.5 Å into the amorphous Si₄O₅N₂ from interface 1", "bonds_angstrom": {"Si165": 1.616, "Si117": 1.622}, "bond_angles_degrees": [176], "iao_charge": -0.9, "O 1s shift, eV": {"HSE06": -0.59, "r²SCAN": -0.6, "PBEsol": -0.61}, "parts_of_PBEsol's_shift_eV": {"initial_state": 0.04, "final_state": -0.65}}], "with_the_defect": [{"charge": "+1", "net_spin_moment_mu_B": 1, "hirshfeld_spins_in_dft's_HSE06": {"Si147": 0.67}, "Fermi levels at which our DFT code's HSE06 has it lowest of the charges that stayed at the defect, in eV over the valence edge of Si where that layer comes nearest, in a gap of 1.13 eV": [0.0, 0.42], "place": "4.7 Å into the amorphous Si₄O₅N₂ from interface 1", "new_bonds_angstrom": {"H148–Si155": 1.47, "Si171–O187": 1.84}, "broken_bonds_angstrom": {"Si147–H148": 4.79}, "atoms_with_a_hole": [{"atom": "Si171", "which": "2.8 Å from the defect's centre", "place": "2.2 Å into the amorphous Si₄O₅N₂ from interface 1", "bonds_angstrom": {"O185": 1.587, "O203": 1.599, "N129": 1.67, "O187": 1.838}, "iao_charge": 1.71, "Si 2p shift, eV": {"HSE06": 4.61, "r²SCAN": 4.65, "PBEsol": 4.19}, "parts_of_PBEsol's_shift_eV": {"initial_state": 2.54, "final_state": 1.65}, "change_eV": {"HSE06": 0.96, "r²SCAN": 0.89, "PBEsol": 0.83}, "parts_of_PBEsol's_change_eV": {"initial_state": 1.02, "final_state": -0.19}, "size_check_eV": -0.05}, {"atom": "Si155", "which": "1.9 Å from the defect's centre", "place": "4.6 Å into the amorphous Si₄O₅N₂ from interface 2", "bonds_angstrom": {"H148": 1.472, "O209": 1.611, "O200": 1.618, "N138": 1.719}, "iao_charge": 1.53, "Si 2p shift, eV": {"HSE06": 3.4, "r²SCAN": 3.52, "PBEsol": 3.18}, "parts_of_PBEsol's_shift_eV": {"initial_state": 1.13, "final_state": 2.05}, "change_eV": {"HSE06": -0.64, "r²SCAN": -0.63, "PBEsol": -0.59}, "parts_of_PBEsol's_change_eV": {"initial_state": -0.59, "final_state": 0.0}, "size_check_eV": 0.0}, {"atom": "O187", "which": "4.6 Å from the defect's centre", "place": "0.7 Å into the amorphous Si₄O₅N₂ from interface 1", "bonds_angstrom": {"Si165": 1.726, "Si117": 1.788, "Si171": 1.838}, "bond_angles_degrees": [87, 126, 147], "iao_charge": -0.83, "O 1s shift, eV": {"HSE06": 1.72, "r²SCAN": 1.64, "PBEsol": 1.51}, "parts_of_PBEsol's_shift_eV": {"initial_state": 2.39, "final_state": -0.88}, "change_eV": {"HSE06": 2.31, "r²SCAN": 2.24, "PBEsol": 2.12}, "parts_of_PBEsol's_change_eV": {"initial_state": 2.35, "final_state": -0.23}, "size_check_eV": -0.01}], "near_atoms_angstrom": {"H148": [0.29, 0.71, 0.21], "Si155": [0.58, 0.78, 1.65], "N138": [0.37, -0.76, 2.38], "O185": [-1.5, 1.16, -1.78], "Si171": [-1.15, -0.21, -2.5], "N129": [0.48, -0.38, -2.83], "O200": [-0.37, 1.93, 2.29], "O209": [2.12, 1.21, 1.85], "O204": [-1.25, -2.54, 1.4], "O203": [-1.91, -1.54, -2.06], "Si164": [-1.15, -1.5, 2.65], "O229": [-2.27, -0.35, 2.74], "Si166": [1.67, -1.76, 2.83], "Si118": [1.29, 1.19, -3.3], "Si169": [1.19, -2.02, -3.01], "Si157": [-1.2, 2.56, -2.59], "N134": [0.51, 2.71, -2.69], "O187": [-2.28, -0.16, -3.95]}, "PBEsol's initial-state changes of the near atoms' lines, with no hole, eV": {"Si155 2p": -0.59, "N138 1s": 0.31, "O185 1s": 1.28, "Si171 2p": 1.02, "N129 1s": 1.09, "O200 1s": 0.23, "O209 1s": -0.06, "O204 1s": 0.3, "O203 1s": 1.09, "Si164 2p": 0.29, "O229 1s": 0.22, "Si166 2p": 0.21, "Si118 2p": 0.66, "Si169 2p": 0.54, "Si157 2p": 0.79, "N134 1s": 0.56}}, {"charge": "0", "net_spin_moment_mu_B": 0, "Fermi levels at which our DFT code's HSE06 has it lowest of the charges that stayed at the defect, in eV over the valence edge of Si where that layer comes nearest, in a gap of 1.13 eV": [0.42, 1.13], "place": "4.7 Å into the amorphous Si₄O₅N₂ from interface 1", "atoms_with_a_hole": [{"atom": "Si171", "which": "1.4 Å from the defect's centre", "place": "3.4 Å into the amorphous Si₄O₅N₂ from interface 1", "bonds_angstrom": {"O185": 1.624, "O203": 1.672, "N129": 1.749}, "bond_angles_degrees": [100, 100, 109], "iao_charge": 1.27, "Si 2p shift, eV": {"HSE06": 2.85, "r²SCAN": 2.92}, "change_eV": {"HSE06": -0.79, "r²SCAN": -0.83}, "size_check_eV": 0.0}, {"atom": "Si155", "which": "1.4 Å from the defect's centre", "place": "4.9 Å into the amorphous Si₄O₅N₂ from interface 2", "bonds_angstrom": {"O200": 1.622, "O209": 1.656, "N138": 1.729}, "bond_angles_degrees": [102, 104, 112], "iao_charge": 1.36, "Si 2p shift, eV": {"HSE06": 3.28}, "change_eV": {"HSE06": -0.77}, "size_check_eV": 0.0}, {"atom": "O187", "which": "4.9 Å from the defect's centre", "place": "0.5 Å into the amorphous Si₄O₅N₂ from interface 1", "bonds_angstrom": {"Si165": 1.616, "Si117": 1.618}, "bond_angles_degrees": [175], "iao_charge": -0.9, "O 1s shift, eV": {"HSE06": -0.67, "r²SCAN": -0.68, "PBEsol": -0.69}, "parts_of_PBEsol's_shift_eV": {"initial_state": -0.02, "final_state": -0.67}, "change_eV": {"HSE06": -0.08, "r²SCAN": -0.08, "PBEsol": -0.08}, "parts_of_PBEsol's_change_eV": {"initial_state": -0.06, "final_state": -0.02}, "size_check_eV": 0.01}], "near_atoms_angstrom": {"Si171": [-0.57, -0.17, -1.28], "Si155": [0.41, 0.48, 1.29], "O185": [-1.38, 1.2, -1.58], "N138": [0.3, -0.92, 2.3], "O200": [-0.6, 1.66, 1.76], "N129": [0.69, -0.37, -2.48], "O209": [1.89, 1.12, 1.63], "O203": [-1.68, -1.3, -1.85], "H148": [2.36, 1.7, -0.61], "O204": [-1.38, -2.63, 1.37], "Si164": [-1.22, -1.62, 2.63], "O229": [-2.34, -0.47, 2.79], "Si118": [1.31, 1.13, -3.24], "Si166": [1.62, -1.88, 2.8], "Si157": [-1.2, 2.49, -2.54], "Si169": [1.28, -1.98, -2.92], "N134": [0.52, 2.68, -2.67], "O187": [-2.59, -0.14, -4.18]}, "PBEsol's initial-state changes of the near atoms' lines, with no hole, eV": {"Si171 2p": -0.02, "Si155 2p": 0.06, "O185 1s": 0.08, "N138 1s": 0.19, "O200 1s": 0.1, "N129 1s": 0.08, "O209 1s": 0.01, "O203 1s": -0.1, "O204 1s": 0.02, "Si164 2p": 0.08, "O229 1s": 0.03, "Si118 2p": 0.02, "Si166 2p": 0.09, "Si157 2p": 0.02, "Si169 2p": 0.04, "N134 1s": -0.02}}], "agreement_of_the_functionals_on_the_changes": {"margin": 0.1, "all methods": {"on_each_atom's_sign": {"agree": 4, "disagree": 0, "too_close_to_tell": 1}, "on_each_pair's_order": {"agree": 10, "disagree": 0}}, "r²SCAN against HSE06": {"on_each_atom's_sign": {"agree": 4, "disagree": 0, "too_close_to_tell": 1}, "on_each_pair's_order": {"agree": 10, "disagree": 0}, "mean_difference": -0.034, "mean_absolute_difference_as_percent_of_the_mean_size": 4.0, "mean_absolute_difference_in_changes_between_atoms_as_percent_of_their_mean_size": 2.9}, "PBEsol against HSE06": {"on_each_atom's_sign": {"agree": 3, "disagree": 0, "too_close_to_tell": 1}, "on_each_pair's_order": {"agree": 6, "disagree": 0}, "mean_difference": -0.0675, "mean_absolute_difference_as_percent_of_the_mean_size": 9.3, "mean_absolute_difference_in_changes_between_atoms_as_percent_of_their_mean_size": 8.6}}, "median minutes for one hole on 32 CPUs, with each functional starting from the last one's orbitals": {"PBEsol": 3.6, "r²SCAN": 4.2, "HSE06": 16.7}, "run_times": ["single points of the ground state in VASP, in PBEsol, then r²SCAN, then HSE06, 3 runs (235 to 236 atoms): 1,782 to 3,900 s each on 32 vCPUs (AMD EPYC).", "single points with a core hole in VASP, in PBEsol, then r²SCAN, then HSE06, 16 runs (235 to 236 atoms): 923 to 6,465 s each on 32 vCPUs (AMD EPYC, Intel Xeon).", "single points with a core hole and no empty bands in VASP, from PBEsol's ground state, in PBEsol, then r²SCAN, 2 runs (235 atoms): 472 to 958 s each on 32 vCPUs (AMD EPYC, Intel Xeon)."]}